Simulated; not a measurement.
{"formula": "Ba2InTaO6", "space_group": "Fm-3m", "property": "point defect", "of": {"defect": "In on Ba's site"}, "method": {"name": "r²SCAN supercell at one k-point, searched from several starting structures in PBEsol, relaxed in VASP, given its energies by single points in our DFT code, corrected for its size, and set against HSE06's band edges", "program": "VASP 6.6.1 for the supercells' structures, with our DFT code for their energies, our DFT code for the band edges and the permittivity, and pydefect 0.10.1 for the correction", "known_error": "This sort of defect wasn't checked systematically, but donors' levels deeper than 0.1 eV were 0.4 eV from measured ones on average, and anion vacancies' 0.6 eV; formation energies were 0.5 eV off for Schottky and Frenkel pairs, nearly all in halides, and a like calculation of neutral oxygen vacancies was 0.8 eV off. All those tests but the oxygen vacancies' had VASP's energies for the supercells, and not our DFT code's. The cells weren't relaxed again in our DFT code, which would usually change the energies only slightly. A capture's relaxation and emission peak are more sensitive to that."}, "notes": ["The remaining notes are on the crystal's structure and ground state.", "In a wide-gap oxide of Ti, V, Nb, Ta, Mo or W, the gap in r²SCAN is typically 0 to 15% below the measured edge of absorption, by our tests."], "caution": "Some of these results are doubtful; see the notes after them.", "values": {"host_band_gap_eV": 5.88, "stable_charges": [1, -1, -3], "further_charges_may_be_stable": true, "transition_levels": [{"charges": "+1/-1", "above_valence_band_eV": 2.5, "below_conduction_band_eV": 3.38}, {"charges": "-1/-3", "above_valence_band_eV": 5.14, "below_conduction_band_eV": 0.74}], "formation_energy_with_fermi_level_at_valence_band_top_eV": {"+1": -0.47, "0": 2.07, "-1": 4.54, "-2": 10.04, "-3": 14.81}, "formation_energy_with_fermi_level_in_mid_gap_eV": 1.6, "growth_for_these_energies": {"favours_the_defect": "most", "chemical_potentials_from_elements_at_0_K_eV": {"In": -0.03, "Ba": -3.87}, "in_equilibrium_with": ["solid In₂O₃ from the Materials Project", "solid InO from Alexandria", "solid BaTa₂O₆ (structure by analogy)"]}, "opposite_growth": {"chemical_potentials_from_elements_at_0_K_eV": {"In": -3.91, "Ba": -4.65}, "in_equilibrium_with": ["O₂ gas at 1000 K and 1 bar", "solid Ba₄InTaO₈ (structure by analogy)", "solid Ba₄Ta₂O₉ from the Materials Project"], "adds_to_formation_energy_eV": 3.1}, "capture_of_a_carrier": {"charge_before": 1, "captures": "electron", "zero_phonon_line_eV": 3.34, "relaxation_energy_eV": 1.93, "mean_phonon_energy_meV": 37, "huang_rhys_factor": 52.5, "classical_barrier_to_nonradiative_capture_eV": 0.26, "emission_peak_if_radiative_eV": 1.42, "emission_width_at_300_K_eV": 0.8}}, "structure": {"cell": {"a": 8.305}, "sites": [["Ba", "8c", 0.25, 0.25, 0.25], ["In", "4a", 0, 0, 0], ["Ta", "4b", 0.5, 0.5, 0.5], ["O", "24e", 0.2604, 0, 0]], "relaxed_in": "r²SCAN", "starting_structure": "a calculated one from the Materials Project"}, "ground_state": {"method": "r²SCAN", "program": "our DFT code", "energy_above_hull_meV_per_atom": 0, "magnetic_order": "none"}, "notes_on_the_results": {"notes": ["Charges from +1 to −3 were calculated, in a supercell of 60 atoms whose images lie 10.2 Å apart. There, at one mean-value k-point, away from Γ, VASP relaxed 17 defect structures with PBEsol, and then, with r²SCAN, the best at each charge that the defect held. A relaxation stops, often at its first step in the second functional, once it is predicted to gain under 4 meV more in the first or 8 meV in the second, and that gain is counted. One that runs out of steps may have up to 50 meV left. The size correction (after Kumagai and Oba) uses a static permittivity of 26.", "Aligned by the mean electrostatic potential, HSE06's valence-band top lies 0.76 eV below r²SCAN's, and its conduction-band bottom 0.33 eV above r²SCAN's, whose gap is 4.79 eV with the supercell's settings. These values leave out spin–orbit coupling, which narrows the ground state's gap by 0.05 eV. Unless it is said below, a deep level stays put while those edges move, so its depth changes by that edge's shift.", "The formation energies and levels are from single points in our DFT code with r²SCAN, at the same k-point, on the structures that VASP relaxed: the perfect cell's and the defect's at charges of +1, 0, −1, −2 and −3. The elements' energies are our DFT code's too, as the chemical potentials are. The structures, the spins, the orbitals that decide which states count and the relaxation that follows a capture are VASP's. So are r²SCAN's own gap and band edges above, and the energy by which the perfect crystal traps a carrier, which therefore compares only roughly with the energies here.", "The level (+1/−1) takes more than one electron at once, but there the charge 0 lies 0.03 eV higher, so near that a negative U isn't shown. The level (−1/−3) takes more than one electron at once (negative U), and there the charge −2 lies 0.36 eV higher.", "At a charge of +1, it has 6 O at 2.32 to 2.35 Å, where Ba had 12 O at 2.94 Å (of which 6 O are now 3.26 to 3.59 Å away), and lies 0.6 Å off the site, and 3 O atoms have moved 0.7 Å towards the defect's site. At a charge of −1, it has 12 O at 2.96 to 3.05 Å, 4 In at 3.55 to 3.59 Å and 4 Ta at 3.57 to 3.61 Å, where Ba had 12 O at 2.94 Å, 4 In at 3.60 Å and 4 Ta at 3.60 Å. At a charge of −3, it has 11 O at 2.71 to 3.24 Å and 1 In at 3.07 Å, where Ba had 12 O at 2.94 Å (of which 1 O is now 3.32 Å away), and lies 0.3 Å off the site, and one O atom has moved 0.8 Å away from the defect's site.", "At a charge of +1 the defect can capture an electron from the conduction-band bottom, which frees 3.34 eV. The atoms then move, by 9.8 amu^½ Å in mass-weighted distance, and give 1.93 eV to phonons, so the emission peaks at 1.42 eV. Of that relaxation, 0.38 eV is the correction for the cell's size, mostly for the ions' polarisation beyond it. The motion and its forces are only those within the cell. By the forces that set off that motion, the phonons' mean energy is 37 meV, and so the Huang–Rhys factor is 53. That makes the band 0.63 eV wide at half its height in the cold, and 0.80 eV at 300 K. The two states' parabolas cross 0.26 eV up, which is the classical barrier to capture without light. Any error in HSE06's gap passes into these energies. This capture is at the level (+1/0), 2.54 eV above the valence-band top and 3.34 eV below the conduction-band bottom. That isn't among the levels above, since the state at a charge of 0 misses being stable by 0.03 eV where it comes nearest. In that state, with one unpaired electron and 57% of the atoms' spin on one In, it has 7 O at 2.33 to 3.09 Å, where Ba had 12 O at 2.94 Å (of which 5 O are now 3.20 to 3.58 Å away), and lies 0.7 Å off the site. Stiff modes rule the phonons' mean energy, so the Huang–Rhys factor is a lower bound. The electron is taken from its band's edge, though by this method it first traps itself in this crystal, by 0.62 eV, which would lower the zero-phonon line by as much. In our tests in GaN, this method's emission peaks were 0.15 to 0.9 eV too low.", "O₂ is taken as no richer than at 1000 K and 1 bar, and all else is at 0 K. With the Fermi level less than 0.47 eV above the valence-band top, or less than 1.34 eV below the conduction-band bottom, its energy is below zero, so it would form until it had pushed the Fermi level back.", "By this method, the last electron at a charge of −3 is bound hardly more deeply, if at all, than one that traps itself in the perfect crystal, which gains 0.62 eV with its self-interaction avoided. So it may belong or pass to the host, and that charge may not be stable. Only the nearest neighbours are listed, so longer bonds may be left out. In such a compound of Ta, HSE06's gap may be too wide as well as too narrow, and the levels' depths err with it. The edges' error also passes into the formation energies of charged states, and of those with a shallow or localised carrier."]}, "run_times": {"this_property": ["Our DFT code, HSE06 single point with band energies (10 atoms, 4×4×4 k-mesh, bands at 1 k-point): 33 s on 16 vCPUs (Intel Xeon).", "Our DFT code, r²SCAN single point with band energies (10 atoms, 5×5×5 k-mesh, bands at 4 k-points): 6 s on 4 vCPUs (Intel Xeon).", "Our DFT code, r²SCAN DFPT Γ-point phonons, permittivity and Born charges with their ground state (10 atoms, 4×4×4 k-mesh, further k-points of its own for the field's response): 30 s on 4 vCPUs (AMD EPYC).", "pydefect, finite-size charge corrections, 19 runs: 2 to 3 s each on 4 vCPUs, summing to 40 s.", "Our DFT code, r²SCAN single point, 6 runs (60 atoms, 1 k-point): from 31 s to 70 s (spin-polarised) on 4 vCPUs (Intel Xeon), summing to 4.9 min.", "Its runs, timed or not, include those on the perfect crystal, and any on an element, but not those behind its hull of competing phases."]}}